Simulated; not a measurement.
{"formula": "CrCo2Pt9", "space_group": "P4/mmm", "property": "magnetocrystalline anisotropy and orbital moments", "method": {"name": "r²SCAN with spin–orbit coupling, in the projected form, by second variation, summed by tetrahedra", "program": "dft", "known_error": "On 20 ferromagnetic metals in our tests, given their measured structures and orders, it had the measured easy direction for 16 and the anisotropy constant within a factor of two for 10, but another order can reverse its sign. r²SCAN has no unique form for spins that can tilt. On 60 random magnets with small cells, in the DFT code but with smearing, older PAW data and coarser k-meshes, the spin–orbit part in its multicollinear form, which we trust less, differed from the projected form's by a median of 21%, and had the other sign for 6. In the projected form, second variation came within 10% of self-consistent runs for 56 of the 58 of those that had both."}, "notes": ["In the calculated order, spins are opposed in all of the Co–Co pairs at 3.85 Å and in none at 3.88 Å. The real crystal's pattern can be another.", "With so heavy an element, second variation can be a third off a self-consistent result.", "The anisotropy is for 0 K, and includes the dipolar energy. We haven't tested the orbital moments against measurements.", "An element's sites are numbered as they come in the structure.", "The remaining notes are on the crystal's structure and ground state.", "r²SCAN can give a metal moments that are too large, or that the real one lacks, and can choose the wrong order."], "structure": {"cell": {"a": 3.881, "c": 11.627}, "sites": [["Cr", "1a", 0, 0, 0], ["Co", "2g", 0, 0, 0.3344], ["Pt", "1c", 0.5, 0.5, 0], ["Pt", "2e", 0, 0.5, 0.5], ["Pt", "2h", 0.5, 0.5, 0.3347], ["Pt", "4i", 0, 0.5, 0.169]], "relaxed_in": "r²SCAN", "starting_structure": "a calculated one from the Alexandria database"}, "values": {"anisotropy_constant_MJ_per_m3": -0.33, "anisotropy_energy_meV_per_magnetic_atom": -0.12, "easy_plane_at_right_angles_to": "c", "direction_is_clear_of_the_k_point_error": true, "orbital_moments_μB": {"spins along c": {"Cr": 0.089, "Co": 0.049, "Pt1": 0.08, "Pt3": 0.03, "Pt4": 0.063}, "spins along a": {"Cr": 0.107, "Co": 0.058, "Pt1": 0.074, "Pt3": 0.025, "Pt4": 0.061}}}, "ground_state": {"method": "r²SCAN", "program": "dft", "energy_above_hull_meV_per_atom": null, "magnetic_order": "antiferromagnetic"}, "notes_on_the_results": {"notes": ["Spin–orbit coupling is added to the collinear state by second variation. In r²SCAN the spin moments within atomic spheres are Cr ±3.19, Co ±2.32, Pt1 ±0.17, Pt3 ±0.17, Pt4 ±0.19 μB. The magnetic atoms are taken to be those of Cr and Co.", "The spins lie in the plane at right angles to c. Along c they cost 0.120 meV per magnetic atom more, so K = −0.328 MJ/m³, to within about 0.098 from the k-points and how they are summed. Within the plane, a is easier than [110] by 0.057 meV per magnetic atom.", "In meV per magnetic atom, the energy along a less that along c is made of −0.143 from spin–orbit coupling in second variation with smearing, +0.072 from removing the smearing and −0.048 from the dipolar fields between the atoms (without a sample's shape). Half the change in each element's spin–orbit energy is Cr +0.011, Co −0.270, Pt −0.067. That splits what two elements cause together equally between them, and would add up to the first part if second order were exact. Here the shares add up to −0.326, which is far from it, so they are at best a rough guide to which element causes the anisotropy.", "Orbital moments are means over a site's atoms, projected on orthogonalised (Löwdin) atomic orbitals, in second variation, and positive where parallel to the atom's spin.", "The dipolar part is summed over the spin density of the run without spin–orbit coupling. It leaves out each atom's field on itself, taking an atom to be all the points that lie nearest to it.", "In its projected form, r²SCAN sees the spin density only along the direction that is being tested, so a tilt of the spins away from that direction has no exchange field.", "By the DFT code's own check, second variation's spin–orbit part may be off even in sign, through terms of higher order in the coupling or too coarse a k-mesh.", "The finest k-mesh has 4,374 points. The directions' energies are summed on it by tetrahedra, which have no smearing but converge more slowly with the k-mesh. The density, the spin and orbital moments and the elements' shares have a Gaussian smearing of 0.1 eV. The PAW data and the cutoff, of 627 eV, are the defaults of the DFT code.", "The remaining notes are on the crystal's structure and ground state.", "The energy above the hull isn't given."]}, "run_times": {"this_property": ["r²SCAN single point (24 atoms, 162 k-points, spin-polarised): 43 s on 16 vCPUs (Intel Xeon).", "NumPy and SciPy, dipolar sum over the spin density: 11 s on 16 vCPUs (Intel Xeon).", "r²SCAN single point with force-theorem magnetic anisotropy, continued from the converged state, 3 runs (24 atoms, 162 k-points, spin-polarised): from 1.8 min to 12 min (4,374-point k-mesh for the non-self-consistent bands) on 16 vCPUs (Intel Xeon), summing to 20 min.", "Together these used 5.6 vCPU-hours."]}}